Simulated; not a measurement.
{"material": "Fm-3m Rh₂P(111) on P6₃/mmc Zr₃Al₃C₅(0001)", "family": "joints between two conductors", "design": {"substrate": "Zr3Al3C5", "film": "Rh2P", "fit": 1}, "method": "One abrupt interface between two stoichiometric slabs in vacuum, at 0 K, with the film strained to the substrate. Indices are on the axes of each space group's standard setting. Each crystal was relaxed beforehand in r²SCAN+rVV10 in VASP. The learned potential PET-MAD ranked its faces and endings, and with D3 chose the arrangement, and but for magnetic metals and some other magnets set the film's thinning and inner displacements and each slab's far face, which DFT holds as they are. r²SCAN+rVV10 in our DFT code (PAW, 480 eV, dipole correction) relaxed up to 6 Å on each side of the interface, and the same atoms of each slab alone, for up to three pairs of endings. The values are those of the pair with the highest work of separation less the cost of its two cuts, which is the potential's less what the bare slabs gain in DFT.", "check_against_measurements": {"summary": "The works were compared with published values for 30 pairs. The 6 pairs of solid elements, whose values rest on estimated surface energies, were 0.27 J/m² off (root mean square), but the 24 of a metal on a carbide, nitride or boride, mostly measured as liquid drops and then raised by 28% (the median by which the solid metals' calculated surface energies exceed their liquids' measured surface tensions), were 1.3 J/m² too high on average, and their differences hardly beat predicting none (1.15 against 1.26 J/m²). The work functions of 41 faces, nearly all of elements, were 0.31 eV off, and 0.11 eV too low on average. Works between other compounds, and the distance, are unchecked. About a fifth of the library was added after this comparison: most of its magnets, ordered alloys and semimetals, every crystal of over 24 atoms, and those with Pr, Nd or a noble gas.", "properties": {"work of separation": {"bar": "missed, with an error in a change of 1.18 J/m², against a bar of 0.45 and 1.44 for predicting no change", "least_change_taken_as_resolved": "1.45 J/m²"}, "contact potential": {"bar": "missed, with an error in a change of 0.41 eV, against a bar of 0.30 and 0.82 for predicting no change", "least_change_taken_as_resolved": "0.45 eV"}}}, "warnings": ["Nothing tests how far the two crystals would react in time, or whether this interface could be grown. Other faces, endings or oxygen contents can give very different values."], "caution": "Some of these results are doubtful; see the notes after them.", "substrate": {"formula": "Zr3Al3C5", "space_group": "P6_3/mmc", "lattice_lengths_A": [3.344, 3.344, 27.586], "face": "(0001)", "cells_in_the_ending": 1, "outer_planes_before_relaxing": "Al, C at 0.7 Å, Zr at 2.3 Å", "on_the_relaxed_bare_face": "each element's outermost atom lies at a depth of 0.0 Å for Al, 0.5 Å for C and 2.2 Å for Zr", "bare_work_function_eV": 2.8}, "film": {"formula": "Rh2P", "space_group": "Fm-3m", "lattice_lengths_A": [5.498, 5.498, 5.498], "face": "(111)", "cells_in_the_ending": 1, "outer_planes_before_relaxing": "Rh, P at 0.8 Å, Rh at 1.6 Å", "on_the_relaxed_bare_face": "each element's outermost atom lies at a depth of 0.0 Å for Rh and 0.7 Å for P", "note": "The lattice lengths are the unstrained crystal's, and the bare levels the strained film's.", "bare_work_function_eV": 4.68}, "fit": "3 cells of Rh₂P(111) on 4 of Zr₃Al₃C₅(0001), with [11-2] along [11-20], in 38.7 Å² and 80 atoms; the film is strained by −0.7% and −0.7% in the plane and +1.0% along its normal", "values": {"work_of_separation_J_per_m2": 2.97, "shortest_distance_across_A": 2.29, "contact_potential_eV": 1.88}, "standard_errors": {}, "definitions": {"work_of_separation_J_per_m2": "The energy to part the interface into two relaxed slabs, with the film still strained.", "shortest_distance_across_A": "The shortest distance between an atom of the substrate and one of the film.", "contact_potential_eV": "The film's work function less the substrate's, on the bare faces that join."}, "search": ["the learned potential PET-MAD, with D3's dispersion, relaxed 32 placings of 2 pairs of endings, and has a work of separation of 3.12 J/m² for this one", "Zr₃Al₃C₅ ends, before relaxing and in one cell of its face, in Al, C at 0.7 Å, Zr at 2.3 Å", "Rh₂P ends, before relaxing and in one cell of its face, in Rh, P at 0.8 Å, Rh at 1.6 Å"], "other_endings": ["in the same DFT with Zr₃Al₃C₅ ending in AlC, Al at 2.0 Å, C at 2.7 Å, which ranks 1.39 J/m² behind: contact potential +0.22 eV and work of separation 1.60 J/m², with a bare work function of 4.46 eV for Zr₃Al₃C₅ and Rh–C nearest across (its joined cell's furthest atom, of Al, moved 0.27 Å)"], "bonding": "shortest distance across 2.29 Å (Rh–C, the film's atom first); contacts within 1.17 times their covalent radii and 0.7 Å of both atoms' shortest: Rh–C 2.6 per nm² at 2.29 Å, Rh–Al 18.1 per nm² at 2.35–2.68 Å", "structure": {"cell_A": [[6.689, 0.0, 0.0], [-3.344, 5.792, 0.0], [0.0, 0.0, 38.4]], "symbols": "Al C Al C Zr C Zr C Zr C Al Al C Al C Zr C Zr C Zr C Al Al C Al C Zr C Zr C Zr C Al Al C Al C Zr C Zr C Zr C Al Rh P Rh Rh P Rh Rh P Rh Rh P Rh Rh P Rh Rh P Rh Rh P Rh Rh P Rh Rh P Rh Rh P Rh Rh P Rh Rh P Rh", "substrate_atoms": 44, "positions_from_the_learned_potential_A": [[3.34, 5.79, 6.65], [1.67, 0.96, 6.85], [1.67, 0.97, 8.82], [0.0, 0.0, 9.7], [-0.0, 1.93, 11.12], [1.67, 0.97, 12.37], [0.0, 0.0, 13.79], [0.0, 1.92, 15.14], [1.68, 0.97, 16.47], [-3.34, 5.79, 18.1], [-0.01, 2.05, 18.76], [5.01, 2.89, 6.65], [-0.0, 3.86, 6.85], [0.0, 3.86, 8.82], [-1.67, 2.9, 9.7], [-1.67, 4.83, 11.12], [-0.0, 3.86, 12.37], [5.01, 2.89, 13.78], [-1.68, 4.83, 15.14], [-0.0, 3.86, 16.4], [5.0, 2.9, 17.87], [-1.56, 4.78, 18.76], [-0.0, 5.79, 6.65], [5.01, 0.96, 6.85], [5.02, 0.97, 8.82], [3.35, 0.0, 9.7], [3.34, 1.93, 11.12], [5.02, 0.97, 12.37], [3.34, 0.01, 13.78], [3.34, 1.93, 15.16], [5.01, 0.97, 16.47], [3.35, 0.01, 17.87], [3.34, 1.93, 18.67], [1.67, 2.89, 6.65], [3.34, 3.86, 6.85], [3.35, 3.86, 8.82], [1.67, 2.9, 9.7], [1.67, 4.83, 11.12], [3.34, 3.86, 12.37], [1.68, 2.89, 13.78], [1.68, 4.83, 15.14], [3.34, 3.85, 16.47], [1.68, 2.88, 17.87], [1.58, 4.76, 18.76], [-2.22, 3.86, 31.75], [2.24, 0.0, 31.01], [0.01, 0.0, 30.19], [2.24, 0.0, 28.62], [0.01, 0.0, 27.82], [-2.22, 3.86, 27.03], [0.01, 0.0, 25.43], [-2.22, 3.87, 24.64], [2.27, 0.02, 23.85], [-2.23, 3.95, 22.27], [-1.11, 5.78, 21.44], [-3.34, 5.79, 20.42], [4.47, 0.0, 31.75], [-1.11, 1.93, 31.01], [3.35, 1.93, 30.19], [-1.11, 1.93, 28.62], [3.35, 1.94, 27.82], [4.47, 0.0, 27.03], [3.35, 1.93, 25.45], [1.13, 5.79, 24.64], [5.55, 1.95, 23.85], [1.21, 5.76, 22.27], [-1.09, 1.92, 21.44], [3.36, 1.93, 21.0], [1.12, 1.93, 31.75], [2.24, 3.86, 31.01], [0.01, 3.86, 30.19], [2.24, 3.86, 28.62], [0.01, 3.87, 27.82], [1.12, 1.93, 27.03], [0.01, 3.86, 25.44], [1.12, 1.93, 24.64], [2.24, 3.83, 23.85], [1.05, 1.88, 22.27], [2.24, 3.87, 21.45], [0.01, 3.86, 20.73]], "relaxed_positions_A": [[3.34, 5.79, 6.65], [1.67, 0.96, 6.85], [1.67, 0.97, 8.82], [0.0, 0.0, 9.7], [0.0, 1.93, 11.12], [1.67, 0.97, 12.37], [0.0, -0.0, 13.78], [0.0, 1.93, 15.14], [1.68, 0.97, 16.46], [-3.34, 5.79, 18.08], [0.0, 2.04, 18.75], [5.01, 2.89, 6.65], [-0.0, 3.86, 6.85], [0.0, 3.86, 8.82], [-1.67, 2.9, 9.7], [-1.67, 4.83, 11.12], [0.0, 3.86, 12.37], [5.01, 2.89, 13.77], [-1.67, 4.83, 15.14], [0.0, 3.86, 16.38], [5.01, 2.89, 17.87], [-1.58, 4.78, 18.75], [-0.0, 5.79, 6.65], [5.01, 0.96, 6.85], [5.02, 0.97, 8.82], [3.35, 0.0, 9.7], [3.34, 1.93, 11.12], [5.02, 0.97, 12.37], [3.35, 0.0, 13.77], [3.35, 1.93, 15.15], [5.01, 0.97, 16.46], [3.35, 0.01, 17.87], [3.35, 1.93, 18.68], [1.67, 2.89, 6.65], [3.34, 3.86, 6.85], [3.35, 3.86, 8.82], [1.67, 2.9, 9.7], [1.67, 4.83, 11.12], [3.34, 3.86, 12.37], [1.68, 2.89, 13.77], [1.68, 4.83, 15.14], [3.34, 3.85, 16.46], [1.68, 2.89, 17.87], [1.59, 4.77, 18.75], [-2.22, 3.87, 31.79], [2.23, 0.0, 31.05], [0.0, 0.0, 30.23], [2.23, 0.0, 28.66], [0.0, 0.01, 27.86], [-2.23, 3.87, 27.07], [0.0, 0.0, 25.45], [-2.23, 3.87, 24.67], [2.27, 0.02, 23.86], [-2.24, 3.98, 22.26], [-1.11, 5.79, 21.48], [-3.34, 5.79, 20.37], [4.46, 0.0, 31.79], [-1.11, 1.93, 31.05], [3.35, 1.94, 30.23], [-1.11, 1.94, 28.66], [3.35, 1.94, 27.86], [4.46, 0.0, 27.07], [3.35, 1.93, 25.49], [1.13, 5.79, 24.67], [5.54, 1.96, 23.86], [1.22, 5.74, 22.26], [-1.11, 1.93, 21.48], [3.35, 1.93, 21.03], [1.12, 1.93, 31.79], [2.23, 3.87, 31.05], [0.0, 3.87, 30.23], [2.23, 3.87, 28.66], [0.0, 3.87, 27.86], [1.12, 1.94, 27.07], [0.0, 3.86, 25.47], [1.11, 1.93, 24.66], [2.23, 3.82, 23.86], [1.03, 1.87, 22.26], [2.23, 3.86, 21.47], [-0.0, 3.86, 20.71]], "largest_force_eV_per_A": 0.017}, "notes_on_the_results": {"warnings": ["Zr₃Al₃C₅ has few states at its Fermi level, which its faces, strain or doping can therefore move, and it's calculated without spin–orbit coupling."]}, "run_times": ["structure search with the learned potential PET-MAD and D3 (80 atoms): 122 s on 16 vCPUs (AMD EPYC).", "r²SCAN+rVV10 relaxation of a slab in our DFT code, 5 runs (36 to 80 atoms): 29 to 188 s each on 16 vCPUs (AMD EPYC).", "r²SCAN+rVV10 single point of a slab in our DFT code, 2 runs (80 atoms): 119 to 190 s each on 60 vCPUs (AMD EPYC).", "r²SCAN+rVV10 single point of a slab in our DFT code, 3 runs (36 to 44 atoms): 57 to 110 s each on 16 vCPUs (AMD EPYC, Intel Xeon)."]}